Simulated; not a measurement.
{"formula": "SrNiAl4", "space_group": "Cmcm", "property": "plasma frequency and Fermi velocity", "method": {"name": "r²SCAN", "program": "The DFT code and BoltzTraP2 26.3.1", "known_error": "In our tests on 28 metals, its plasma frequencies missed the measured ones by 13% in the median and were mostly too high, most of all in the magnets Fe and FeSn, at 1.7 and 2.6 times the measured."}, "notes": ["BoltzTraP2 interpolated the bands from 436 irreducible k-points. The sums over the Fermi surface are at 300 K, without spin–orbit coupling. The plasma frequency is Drude's, unscreened. All electrons are taken to have one mean free path λ, which isn't calculated. Correlations that make electrons heavier are left out."], "structure": {"cell": {"a": 4.135, "b": 16.077, "c": 6.721}, "sites": [["Sr", "4c", 0, 0.3823, 0.25], ["Ni", "4c", 0, 0.7249, 0.25], ["Al", "4a", 0, 0, 0], ["Al", "4c", 0, 0.5811, 0.25], ["Al", "8f", 0, 0.1937, 0.0566]], "relaxed_in": "r²SCAN", "starting_structure": "a guess, made by putting other elements into another crystal's structure, and relaxing or resizing it with learned potentials"}, "values": {"plasma_frequency_eV": 4.81, "rms_fermi_velocity_1e5_m_per_s": 7.16, "resistivity_times_mean_free_path_1e-16_ohm_m2": 16.3, "lowest_plasma_frequency_eV": 3.42, "highest_plasma_frequency_eV": 6.08, "resistivity_times_mean_free_path_along_best_axis_1e-16_ohm_m2": 10.6, "resistivity_times_mean_free_path_along_worst_axis_1e-16_ohm_m2": 28.3}, "ground_state": {"method": "r²SCAN", "program": "dft", "energy_above_hull_meV_per_atom": 76, "magnetic_order": "none"}, "notes_on_the_results": {"notes": ["The plasma frequency is 6.08 eV along a, 4.55 along c and 3.42 along b, with a root mean square of 4.81. On their own k-mesh, these sums have 0.32 states per eV and atom at the Fermi level.", "The resistivity times λ is 10.6 × 10⁻¹⁶ Ω m² along a, 18.5 along c and 28.3 along b, with a harmonic mean of 16.3.", "The remaining notes are on the crystal's structure and ground state.", "Another structure of this formula, one from Alexandria in space group Pmma, lies 60 meV per atom below the crystal."]}, "run_times": {"this_property": ["r²SCAN single point with band energies, 5 runs (12 atoms, 200 k-points): from 7 s (bands at 186 k-points) to 15 s (bands at 320 k-points) on 16 vCPUs (AMD EPYC), summing to 48 s.", "BoltzTraP2, band interpolation and Boltzmann transport, 3 runs (12 atoms, 6 bands): from 6 s (80 irreducible k-points) to 8 s (436 irreducible k-points) on 4 vCPUs (AMD EPYC), summing to 21 s.", "Together these used 14 vCPU-minutes."]}}